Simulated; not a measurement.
{"formula": "Hf2Au6Ga", "space_group": "C2/m", "property": "optical response and colour of a metal", "method": {"name": "r²SCAN", "program": "dft", "known_error": "In our tests on 21 metals, its reflectance near 633 nm missed the measured one by 4 percentage points in the median, but by 19 to 28 in copper, TiN and AuAl₂, and in an earlier test by 38 in VN."}, "notes": ["The spectrum is that of independent particles, without local fields or spin–orbit coupling. The free electrons' damping isn't calculated, but taken as 0.1 eV. The transitions between bands are smeared by 0.1 eV, and their lifetimes, which would smooth peaks and dips, are left out.", "A reflectance is a flat surface's at normal incidence, and the colour is that of its mirror reflection in daylight. They and ε are means over polarisations. The film is free-standing and has that mean ε, and the sunlight is AM1.5G. The sphere is far smaller than the wavelength, and a value for a range is a mean over photon energy.", "r²SCAN puts the filled d bands of Au too high, so any transitions from them begin too low, in a true metal by some tenths of an eV.", "The lowest plasmon is taken as the first energy at which ε₁ rises through zero with an ε₂ under 2, or under 5 if that zero is sharp. The strongest peak of energy loss can lie far higher. Over 8 eV ε₁ often grazes zero, so the plasmon can be many eV wide, and another zero could have counted. Its energy hasn't been tested against measurement."], "values": {"unscreened_plasma_energy_of_free_electrons_eV": 3.97, "least_unscreened_plasma_energy_over_polarisations_eV": 3.12, "polarisation_of_plasmon_and_onset": "in the direction in which the crystal conducts best", "lowest_plasmon_eV": 11.96, "interband_onset_eV": null, "reflectance_percent": {"450 nm": 50, "550 nm": 51, "633 nm": 55, "650 nm": 55}, "permittivity_at_633_nm": {"ε1": 0.39, "ε2": 22}, "interband_ε2": {"0.5 eV": 36, "0.75 eV": 37, "1 eV": 34, "1.25 eV": 32, "1.5 eV": 27, "2 eV": 22, "3 eV": 15, "5 eV": 9.5}, "colour_CIELAB": {"L*": 77, "a*": 2, "b*": 2, "C*": 2}, "sunlight_absorbed_by_an_opaque_piece_percent": 44, "daylight_through_a_10_nm_film_percent": 23, "width_of_hyperbolic_range_eV": 0.0, "absorption_of_a_small_sphere_in_water_um2_per_um3": {"400 to 700 nm": 14, "700 to 1350 nm": 4.7}, "mean_interband_ε2_from_800_to_2500_nm": 34}, "structure": {"cell": {"a": 4.983, "b": 15.109, "c": 4.958, "beta": 119.64}, "sites": [["Hf", "4g", 0, 0.1634, 0], ["Au", "4i", 0.329, 0, 0.1701], ["Au", "8j", 0.1668, 0.3346, 0.332], ["Ga", "2c", 0, 0, 0.5]], "relaxed_in": "r²SCAN", "starting_structure": "a calculated one from the Alexandria database"}, "ground_state": {"method": "r²SCAN", "program": "dft", "energy_above_hull_meV_per_atom": 46, "magnetic_order": "none"}, "notes_on_the_results": {"notes": ["The free electrons' plasma energy is 3.97 eV (4.6 at 7° from a, 4.1 along b and 3.1 nearly perpendicular to the ab plane). The plasmon is given for light polarised in the direction in which the crystal conducts best. That polarisation's ε₁ first rises through zero at 1.44 eV, but with an ε₂ of 22 that is too damped to count as a plasmon. The lowest zero that is sharp, or has little loss, is the plasmon at 11.96 eV.", "For light polarised in the direction in which the crystal conducts best, the ε₂ of the transitions between bands is already over 1 at 0.3 eV, the lowest energy that is looked at, so no onset is given. A clear window, in which it stays under 1 just above the plasmon, is looked for only where the plasmon lies under 5 eV.", "At 633 nm, by axis, ε is −0.95 + 24i along b, −0.91 + 25i nearly perpendicular to the ab plane and 3.0 + 18i at 9° from a. Depending on the polarisation, the reflectance runs from 50 to 58%, a contrast of 8 points.", "The absorption of a small sphere of it in water has no strong, clear peak between 0.5 and 5 eV, but rises to 47 μm² per μm³ by 5 eV. The sphere's plasmon needs ε₁ near −3.5 and a small ε₂.", "From 1.82 eV to 3.70 eV, ε₁ is negative for one polarisation and positive for another, and that is the widest of several such stretches. But to count as hyperbolic it has to be larger in size than ε₂ in both, and no such range is 0.05 eV wide. Within that stretch it comes nearest at 3.39 eV, where ε is −1.8 + 13i along b and 1.8 + 14i at 17° from a."]}, "run_times": {"this_property": ["r²SCAN single point with independent-particle optics (9 atoms, 375 k-points, 149 bands, k·p interpolation between the k-points): 4.1 min on 4 vCPUs (Intel Xeon)."]}}